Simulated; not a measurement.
{"material": "amorphous C₅₃Si₃₈H₉ at 2.538 g/cm³", "nominal_atomic_percent": {"C": 53.0, "H": 9.0, "Si": 38.0}, "how_its_cells_were_made": "Learned potentials (NEPs) cooled 6 melts of about 109 atoms (starting temperature 3800 to 4000 K) at 8.8 to 530 K/ps, at the stated density. Of several coolings of each, the amorphous one of lowest energy was annealed by the learned potential PET-MAD. The amorphous ones were 6 from the NEP fitted to PBEsol. VASP, in r²SCAN+rVV10 without spin, then relaxed each glass's atoms at 0 K. Springs hindered gas molecules from forming while it was hot. The density is an input. So fast a quench leaves far more dangling bonds than a real film has, and the composition may really crystallise or unmix.", "cell": "Number 6 of 6. One cell's values scatter about the glass's.", "atoms_in_the_cell": {"C": 58, "H": 10, "Si": 42}, "structure": {"method": "A learned potential's quench, last relaxed in r²SCAN+rVV10 by our DFT code.", "cubic_cell_side_angstrom": 10.726, "positions_angstrom": {"C": [[8.3, 5.14, 6.22], [8.16, 6.37, 0.26], [6.93, 9.03, 10.21], [3.88, 10.07, 3.3], [6.28, 9.97, 3.9], [10.05, 6.1, 8.51], [3.97, 6.89, 4.79], [8.32, 8.35, 7.24], [7.31, 1.56, 5.6], [9.21, 9.14, 4.94], [9.67, 5.74, 3.41], [9.52, 2.38, 7.39], [5.33, 4.42, 5.97], [4.27, 4.0, 3.07], [2.56, 8.16, 0.79], [3.28, 5.0, 7.65], [8.18, 0.57, 8.94], [2.0, 5.63, 2.52], [7.04, 4.34, 3.25], [5.99, 1.73, 4.78], [5.93, 9.67, 5.38], [5.04, 2.66, 8.34], [5.18, 9.24, 3.1], [8.92, 3.34, 10.25], [4.96, 6.54, 2.07], [3.14, 4.87, 9.22], [0.15, 5.27, 7.64], [4.64, 9.87, 5.76], [1.31, 8.33, 3.87], [4.51, 0.72, 2.88], [5.68, 8.0, 10.06], [2.28, 7.7, 7.08], [10.7, 3.04, 2.04], [0.06, 6.28, 0.47], [1.05, 10.49, 1.36], [1.36, 5.46, 5.3], [6.58, 3.02, 8.29], [0.68, 0.29, 5.46], [2.7, 2.47, 5.99], [6.66, 6.15, 8.22], [7.04, 7.32, 4.46], [1.88, 8.57, 10.08], [3.12, 6.18, 10.03], [5.78, 4.46, 0.05], [8.07, 3.22, 2.78], [5.66, 7.18, 7.53], [8.93, 8.83, 6.14], [8.7, 0.7, 1.38], [8.98, 8.53, 2.08], [3.5, 10.07, 4.86], [1.25, 2.77, 1.74], [0.59, 1.08, 9.7], [3.39, 1.98, 0.07], [6.39, 1.69, 0.6], [10.47, 3.24, 5.04], [9.77, 8.95, 9.91], [5.99, 0.77, 3.54], [4.96, 8.12, 8.67]], "H": [[3.92, 1.55, 3.31], [7.79, 0.61, 5.31], [2.12, 4.45, 9.34], [5.08, 9.18, 8.39], [8.01, 2.32, 5.23], [5.41, 9.28, 2.02], [4.36, 9.67, 6.79], [1.22, 1.24, 8.81], [4.88, 1.57, 8.42], [5.14, 1.43, 5.4]], "Si": [[9.43, 6.62, 1.78], [6.61, 8.15, 6.17], [1.78, 5.92, 6.98], [9.79, 3.82, 3.41], [0.62, 9.98, 10.3], [9.66, 1.84, 9.17], [5.36, 7.48, 3.63], [7.39, 0.25, 10.67], [1.66, 1.47, 0.51], [2.37, 0.77, 5.49], [4.23, 3.45, 9.89], [9.15, 2.62, 1.22], [0.14, 7.46, 9.7], [5.64, 4.8, 1.93], [2.64, 8.21, 5.31], [7.29, 1.54, 2.33], [6.72, 4.55, 7.17], [8.32, 9.44, 8.84], [2.99, 7.78, 8.78], [5.61, 3.59, 4.34], [9.83, 4.1, 6.58], [2.22, 9.26, 2.29], [8.42, 6.46, 7.59], [6.98, 3.17, 10.15], [0.8, 6.39, 3.8], [3.67, 5.82, 3.26], [4.28, 7.32, 0.48], [7.69, 1.75, 7.49], [7.98, 5.69, 4.37], [4.45, 6.05, 6.47], [10.04, 10.29, 2.13], [0.1, 9.74, 4.3], [3.98, 3.43, 6.91], [10.46, 1.7, 5.96], [8.4, 8.28, 0.33], [2.4, 3.78, 2.82], [7.89, 8.79, 3.63], [4.65, 1.34, 1.05], [6.49, 6.15, 10.1], [9.5, 5.26, 10.23], [1.89, 6.36, 0.81], [1.6, 3.63, 4.99]]}}, "density": {"method": "It's an input.", "g_per_cm3": 2.54}, "pressure": {"method": "The static pressure at that density, in r²SCAN+rVV10 by our DFT code.", "known_error": "It was within 1.5 GPa of VASP's in 19 films. It depends on the quench, and isn't a prediction of a deposited film's stress.", "gpa": -5.6}, "thermal_conductivity": {"method": "Calculated by the harmonic theory of Allen and Feldman, in r²SCAN+rVV10 without spin, by our plane-wave PAW DFT code. That relaxed the cell's atoms again at its volume, to 0.003 eV/Å, and found its force constants by perturbation theory, at 500 eV and the k-point (¼, ¼, ¼). They were interpolated to 4×4×4 wavevectors, with the long-ranged forces of the Born charges. A mode's diffusivity sums its couplings to the others by the heat flux, and we gave that sum's delta function a Gaussian's standard deviation of 1.8 meV, which is four spacings of the lower half of the modes. The modes have Bose–Einstein statistics, and the structure is frozen at every temperature. Anharmonicity, the long free paths of sound waves, any electrons' heat and a film's interfaces are left out.", "known_error": "It failed its check, and can read far too low. For 17 films of silicon nitride, silicon and carbon at room temperature, it gave a median 0.7 of the measured value, and 0.4 to 1.0 for eight in ten. It told them apart no better than one constant does. Hydrogenated silicon came out at a third of the measured value, and a bulk diamond-like carbon at under a tenth. Three carbon films read 0.8 to 1.5 at room temperature, and 0.4 to 0.9 at 100 K.", "cautions": ["Some of these results are doubtful; see the notes after them."], "at_300_k_w_per_m_k": 1.25, "along_x_y_and_z_at_300_k_w_per_m_k": [1.29, 1.16, 1.31], "by_temperature_w_per_m_k": {"100 K": 0.495, "150 K": 0.789, "200 K": 1.0, "250 K": 1.15, "300 K": 1.25, "400 K": 1.38, "500 K": 1.45, "600 K": 1.5}, "notes_on_the_results": {"cautions": ["In this cell, halving or doubling the Gaussian changes the value at 300 K by 11%.", "In this cell, halving or doubling the Gaussian changes the value at 100 K by 25%."]}}, "dielectric_response": {"method": "Perturbation theory in r²SCAN+rVV10 by our DFT code, on a shifted 2×2×2 mesh, with the ions' part from the harmonic modes at Γ. One soft mode can dominate that part in a cell.", "known_error": "These weren't checked against measurements, and defect levels in a quenched cell's gap can inflate them. In 16 cells the electronic constant was a median 7% above that of a method in VASP, and the static one 11%.", "electronic_dielectric_constant": 7.4, "static_dielectric_constant": 10.8, "mean_born_charges_e": {"C": -1.84, "H": -0.03, "Si": 2.55}}, "run_times": ["r²SCAN+rVV10 relaxation, perturbation theory with a field and Allen–Feldman sums in our DFT code (110 atoms): 689 s on 16 vCPUs (AMD EPYC)."]}